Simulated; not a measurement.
{"property": "adsorption energy", "adsorbate": "CoCp2", "adsorbate_name": "bis(cyclopentadienyl)cobalt", "adsorbate_formula": "C10H10Co", "surface": "bare wurtzite ZnO(10-10)", "series": ["Adsorption of the compounds MCp2 on bare wurtzite ZnO(10-10), changing the central atom M", "Adsorption of CoCp2 on the bare nonpolar faces of hexagonal semiconductors, changing the compound", "Adsorption of CoCp2 on bare oxides, changing the oxide", "Adsorption of CoCp2 on wurtzite ZnO(10-10), changing how the surface is ended"], "definition": "The energy of the slab with one adsorbate, less those of the relaxed clean slab and the free adsorbate, so that a negative one means binding. It has no zero-point, thermal or spin–orbit term.", "method": "Plane-wave PAW DFT, with a dipole correction and Gaussian smearing of 0.01 eV, extrapolated to none. r²SCAN+rVV10 relaxed the slabs at a cutoff of 570 eV with the Γ point. rev-vdW-DF2, RPBE-D3 and HSE06-D3 are self-consistent single points on those structures, at 510 eV. D3 is the dftd3 library's, with zero damping for RPBE and Becke–Johnson damping for HSE06. The free adsorbate is in a box, at Γ, relaxed from a conformer that the learned potential OrbMol chose. The DFT code's cutoffs are the middle of a smooth edge, and its single points have its search for lower electronic states. Its runs with the adsorbate are spin-polarised, with the total moment held. This state may have a partly filled band, so it and the clean slab also had single points with a Γ-centred 3×3 mesh. Those move its energy in r²SCAN+rVV10 only by 0.01 eV (0% of the first value), and the first mesh's values are kept.", "slab": "The slab was cut from the bulk crystal, with 4 bilayers, of which the lowest 2 are held. Its back is bare and relaxed. Its cell has 64 Zn and 64 O, and one adsorbate on one side, which is 0.75 per nm².", "search": "The learned potential PET-MAD with D3 and another learned potential proposed poses from 240 starts and 48 further moves. DFT took a few steps in 14 trials, and went on to relax 4. The search was for the whole molecule, and didn't look for its reactions, whose products may lie much lower. A further search with PET-MAD, from 80 more starts, let the molecule's ligands slip on its metal, and DFT's trials include its best whole poses. Starts were put in contact, so a barrier may lie between the gas and a structure here.", "known_errors": "Against 25 measured energies of small molecules on bare MgO, TiO₂ and ZnO, r²SCAN+rVV10 passed our check. It missed them by 0.12 eV on average (20% of their mean), always binding too strongly, and changes between like cases by 0.08 eV (23%). The other methods' errors in the energies were 9% in rev-vdW-DF2, 17% in RPBE-D3, 24% in HSE06-D3 and 19% in ωB97M-V. None of those adsorbates had Co, so this case counts as unchecked. In 76 adsorptions of molecules on silicon and, less often, its oxide and nitride, mostly weak ones, the mean differences from our values corrected to CCSD(T) were 8% (0.05 eV) for r²SCAN+rVV10, 10% for rev-vdW-DF2, 12% for ωB97M-V, 15% for RPBE-D3 and 17% for HSE06-D3. In 70 random cases, two searches that were at least as thorough as this one differed by over 0.05 eV in five (by up to 1.2 eV, or about 50%), and in a sixth only one of them found a minimum with the molecule whole. So a lower structure is missed in a few per cent or more. In 25 cases, 1.3 to 2 times the area moved the energy by 0.02 eV on average (1%), and 0.19 at most. In 27 cases on nine crystalline faces, a slab half as thick again moved it by 0.01 eV on average (1%) and 0.08 at most, but on rutile TiO₂(110) the thickness moved it by up to 0.3 eV (12%).", "doubts": ["Some of these results are doubtful; see the notes after them."], "adsorption_energy_eV": {"r²SCAN+rVV10": -1.3, "rev-vdW-DF2": -1.1, "RPBE-D3": -1.12, "HSE06-D3": -1.2}, "agreement": "The 4 functionals agree on the sign. They span 0.20 eV, or 15% of r²SCAN+rVV10's value.", "log10_of_the_desorption_rate_per_s": {"about": "Only an estimate, which takes the binding energy for the barrier. Its prefactor of 1e16 per second is assumed, and could be off by two or three powers of ten. Each 0.1 eV of error in the energy is about another, and r²SCAN+rVV10 mostly binds too strongly, so the true rate is probably higher, and may lie outside the range. A reaction may come first.", "150 °C": {"r²SCAN+rVV10": 1, "range_over_the_functionals": [1, 3]}, "300 °C": {"r²SCAN+rVV10": 5, "range_over_the_functionals": [5, 6]}}, "in_r²SCAN+rVV10": {"geometry": {"about": "A bond here is a distance within 0.4 Å of the sum of two covalent radii, or 0.3 Å with H.", "binding": "1 of its C is bonded to 1 Zn of the surface.", "bonds_to_the_surface": {"adsorbate C (which had bonds to 2 C, 1 H and 1 Co) to surface Zn (which had bonds to 3 O)": {"ang": [2.36], "bond_index_ICOBI": [0.09]}}, "height_of_its_lowest_C_over_the_outermost_O_ang": 2.19, "its_most_changed_bonds_free_and_adsorbed_ang": {"Co–C": [[2.123, 2.064], [2.11, 2.051], [2.054, 2.109], [2.092, 2.057]], "C–C": [[1.442, 1.407], [1.414, 1.443], [1.405, 1.433], [1.405, 1.427]]}, "largest_move_in_the_slab_but_for_H_ang": {"Zn": 0.24}, "shortest_distance_to_its_periodic_images_ang": 6.26}, "parts_of_the_energy_eV": {"straining_the_slab": 0.21, "straining_the_adsorbate": 0.07, "between_its_periodic_images_without_the_slab": 0.0, "joining_the_two_in_those_shapes": -1.58}, "rVV10's_term_within_the_whole_eV": -0.46, "bader_charges_e": {"net_on_the_adsorbate's_atoms": 0.15, "at_its_closest_bonds_before_and_after": {"adsorbate C (which had bonds to 2 C, 1 H and 1 Co)": [-0.1, -0.2], "surface Zn (which had bonds to 3 O)": [1.25, 1.24]}}, "dipole_of_the_free_adsorbate_debye": 0.04, "shift_of_the_vacuum_level_on_adsorption_eV": -0.99, "moments_muB": {"free_adsorbate": 1.0, "clean_slab": 0.0, "slab_with_the_adsorbate": 1.0, "of_which_on_the_adsorbate_by_hirshfeld": 0.94}, "other_relaxed_structures": [{"binding": "No atom of it is within bonding distance of the surface, and it has no ordinary hydrogen bond.", "energy_from_the_same_zero_eV": null, "why_null": "It probably puts electrons in the slab's conduction band, for which Γ alone is too coarse."}], "structure": {"about": "In Å, from the slab's nearest atom, with z along the outward normal.", "cell_ang": [[12.903, 0.0, 0.0], [0.0, 10.392, 0.0], [0.0, 0.0, 30.0]], "adsorbate": ["Co 1.58 -0.71 4.04", "C 0.93 -1.77 5.70", "C 0.39 -0.47 5.76", "C 1.48 0.45 5.73", "C 2.70 -0.29 5.78", "C 2.37 -1.66 5.73", "H 0.38 -2.69 5.65", "H -0.66 -0.21 5.74", "H 1.40 1.53 5.72", "H 3.70 0.13 5.78", "H 3.06 -2.48 5.69", "C 1.53 0.52 2.42", "C 2.73 -0.26 2.33", "C 2.34 -1.64 2.37", "C 0.91 -1.70 2.37", "C 0.40 -0.37 2.30", "H 1.48 1.60 2.42", "H 3.73 0.13 2.46", "H 3.00 -2.49 2.33", "H 0.33 -2.61 2.33", "H -0.63 -0.08 2.45"], "nearest_atoms_of_the_slab": ["Zn 0.00 0.00 0.00", "O -0.03 -3.38 0.10", "O 3.18 -3.38 0.10", "Zn 3.15 0.02 -0.04", "O -0.04 1.88 0.09", "O 3.19 1.88 0.09", "Zn 1.57 2.43 -0.76", "Zn 1.57 -2.72 -0.72", "O 1.57 -0.76 -0.85", "O -1.61 -0.76 -0.81", "Zn 4.79 -2.72 -0.71", "O 4.77 -0.76 -0.81", "Zn -1.64 -2.72 -0.71", "Zn -0.04 -5.19 -0.29", "Zn 3.19 -5.18 -0.29", "Zn -3.25 0.05 -0.25", "Zn 6.40 0.05 -0.25"]}}, "orbital_levels_from_the_vacuum_eV": {"about": "A thin slab's edges differ from a thick crystal's, and may be those of either face. An empty level within 1.2 eV of the vacuum is left out.", "r²SCAN+rVV10": {"clean_slab_over_the_whole_zone": {"highest_filled": -5.9, "lowest_empty": -4.64}, "free_adsorbate": {"highest_filled": -3.04, "lowest_empty": -2.17}, "with_the_adsorbate_on_the_mesh": {"highest_filled": -3.75, "lowest_empty": -3.64, "shares_of_those_on_the_adsorbate": [0.91, 0.02]}}, "HSE06": {"clean_slab_over_the_whole_zone": {"highest_filled": -6.7, "lowest_empty": -4.16}, "free_adsorbate": {"highest_filled": -3.93, "lowest_empty": -1.5}, "with_the_adsorbate_on_the_mesh": {"highest_filled": -4.57, "lowest_empty": -3.25, "shares_of_those_on_the_adsorbate": [0.91, 0.01]}}}, "notes_on_the_results": {"doubts": ["With the adsorbate the slab has little or no gap in r²SCAN+rVV10, so the energy may depend more than usual on the cell, the mesh and the functional."]}, "runs_below": "They are those on the slab with its adsorbate, and any that ran out of memory. The references' had like inputs, and are left out with their warnings. The first steps were stopped after six on purpose, which the DFT code can call a failure.", "run_times": ["relaxations with a learned potential, and not DFT (149 atoms): 21 s on one shared H100.", "search for poses with the learned potential PET-MAD-S 1.6.0 and D3, 2 runs (149 atoms): 1,764 to 1,932 s each on 16 vCPUs (AMD EPYC, Intel Xeon).", "r²SCAN+rVV10 first steps from several poses in the DFT code, 4 runs (149 atoms): 1,071 to 4,360 s each on 8 vCPUs (AMD EPYC, Intel Xeon).", "r²SCAN+rVV10 relaxation, 6 runs (149 atoms): 859 to 1,370 s each on 8 vCPUs (AMD EPYC, Intel Xeon).", "r²SCAN+rVV10 single point, 3 runs (149 atoms): 453 to 700 s each on 8 vCPUs (AMD EPYC, Intel Xeon).", "rev-vdW-DF2 and RPBE single points (149 atoms): 364 s on 8 vCPUs (Intel Xeon).", "HSE06 single point (149 atoms): 1,241 s on 16 vCPUs (Intel Xeon).", "r²SCAN+rVV10 single point (149 atoms): 237 s on 32 vCPUs (AMD EPYC)."]}